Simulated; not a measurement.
{"material": "amorphous SiO₂/largely crystalline HfO₂ with an oxide layer of 50% La and 50% Na", "family": "dipole layers between amorphous silica and largely crystalline hafnia", "design": {"dopant": "Na", "codopant": "La", "share": 50}, "added_cations_1e14_per_cm2": {"La": 3.63, "Na": 3.63}, "method": "Learned potentials made this structure. NEP89 quenched the two films, and PET-MAD relaxed them, and then, with every mass set to 25 u, melted the middle of the stack at 5000 K, held it at 3200 K for 4.5 ps, cooled it to 1400 K in 9 ps and then to 100 K, and relaxed it. r²SCAN at 500 eV (PAW, Γ point, dipole correction) then relaxed it for up to 12 steps, towards 0.12 eV/Å. Atoms tagged 0 stayed where the potentials put them, and those tagged 2 moved as one body. The undoped stacks' and crystalline oxides' values were calculated beforehand in the DFT code, with the same PAW files. A threshold shift is the vacuum step of a blank, which is the same stack with a layer of HfO₂, less this stack's.", "check_against_measurements": "This method missed its check: for six elements, differences between mean shifts were 0.32 V off, where 0.25 was allowed and predicting no change gives 0.44. That supports a large change's direction, and not its size. The other quantities are unchecked. No measured shift was compared for Na.", "limits": "There is no silicon channel, gate metal or fixed charge, and the layer was put at the interface by hand. The potentials have no explicit long-range electrostatics. PET-MAD's energies favour large dipoles more than r²SCAN's do, so it probably exaggerates differences between layers. The slab's free faces can set its gap. The melt's height is fixed by an assumed volume for each oxide, which the added thickness mostly repeats.", "note": "This is one small glass. Its step scatters from glass to glass by 0.6 to 1.2 V, depending on the layer, so only the mean of many is a prediction. A state's shares are as the DFT code divides it among the atoms, and another division would give other shares.", "zero_of_the_shifts": "The blank only adds HfO₂ to HfO₂, which should shift nothing, yet its vacuum step lies 0.26 ± 0.05 V from that of the stack with no layer, for an unknown cause. So the zero of these shifts is unsure by about that much, and those from the blank were mostly more negative than the measured ones.", "threshold_shift_of_all_cells_V": {"mean": -1.167, "standard_error": 0.083, "cells": 125, "mean_from_the_stack_with_no_layer": -0.897}, "r2SCAN": {"vacuum_step_hafnia_less_silica_eV": -0.597, "slab_gap_eV": 4.308, "highest_filled_state_shares": {"O": 0.96, "Si": 0.0, "Hf": 0.04, "La": 0.0, "Na": 0.0}, "lowest_empty_state_shares": {"O": 0.38, "Si": 0.0, "Hf": 0.58, "La": 0.04, "Na": 0.0}, "threshold_shift_V": -0.378, "largest_force_left_eV_per_angstrom": 0.095, "dopants": {"La": {"effective_coordination_number": 6.1, "oxygen_bond_angstrom": 2.495, "share_of_its_oxygens_on_Si": 0.33, "share_of_its_oxygens_on_Hf": 0.71}, "Na": {"effective_coordination_number": 4.33, "oxygen_bond_angstrom": 2.341, "share_of_its_oxygens_on_Si": 0.89, "share_of_its_oxygens_on_Hf": 0.28}}, "Si_O_Si_bridges": 41, "oxygens_on_one_Si": 14, "O_O_bonds": 0}, "structure_from_the_learned_potentials": {"cell_angstrom": [10.5, 10.5, 29.0], "elements": "O O O O O O Si O Si Si Si O O O O O Si Si Si O O O O O O Si Si Si O O O Si O O O O Si O O O O Si O O O O Si Si O O Si Si O O Si O O O O O Si Si Si Si O O O Si O O O Si O O Hf O O Hf O Hf O O O Hf O Hf O O O O Hf O Hf Hf Hf Hf O O O O O O Hf O O O Hf O Hf O O O O Hf O O Hf Hf O O O Hf O O Hf O Hf O O O Hf Hf O O O Hf Hf O O O O Hf O O O O O La O Na O O La Na La Na La Na O O", "tags": "1011100110110100010100100110001000010111100100001000111100111110010101012111221222212211122121112112112221111211222212122112211221112212211122211111111111111111", "positions_angstrom": [[7.816, 2.633, 9.872], [5.072, 6.774, 6.616], [5.376, 6.703, 10.258], [8.159, 6.802, 10.384], [9.603, 5.647, 12.438], [7.881, 7.636, 6.279], [1.552, 8.604, 6.621], [6.727, 8.652, 11.234], [4.6, 5.373, 9.746], [4.148, 9.952, 6.454], [7.627, 9.994, 11.566], [3.283, 9.044, 12.629], [2.979, 3.093, 6.523], [1.0, 8.519, 14.091], [3.766, 5.393, 8.346], [9.77, 1.144, 8.71], [4.413, 2.364, 6.754], [3.03, 1.63, 14.612], [8.202, 1.289, 9.114], [5.721, 4.238, 9.526], [1.189, 4.68, 8.105], [5.832, 3.13, 6.446], [10.03, 1.739, 11.535], [2.469, 7.542, 7.486], [9.342, 5.638, 5.558], [2.004, 5.593, 11.292], [2.931, 0.064, 12.073], [9.357, 4.074, 6.004], [6.7, 7.83, 8.47], [0.802, 9.751, 7.485], [1.26, 6.38, 10.035], [0.252, 5.694, 8.966], [4.373, 0.968, 5.906], [9.897, 6.681, 7.965], [2.63, 5.498, 6.023], [1.344, 4.185, 11.63], [3.447, 0.871, 8.908], [6.864, 0.214, 12.751], [0.51, 10.002, 10.134], [5.73, 2.642, 11.608], [3.523, 5.168, 10.904], [7.42, 2.819, 6.726], [1.883, 1.278, 8.724], [3.298, 7.28, 14.697], [0.444, 3.66, 5.916], [4.423, 2.023, 8.343], [1.805, 4.212, 6.648], [0.62, 0.262, 8.724], [4.461, 1.635, 15.41], [3.784, 10.035, 8.046], [9.432, 7.019, 6.425], [6.34, 7.835, 6.893], [1.315, 0.148, 12.417], [9.694, 4.843, 9.864], [6.752, 7.509, 10.058], [2.025, 6.654, 12.513], [8.34, 2.939, 5.318], [7.462, 1.465, 7.66], [2.082, 0.46, 15.162], [3.436, 0.43, 10.535], [7.598, 8.955, 16.185], [8.777, 5.477, 11.1], [2.388, 7.885, 13.514], [3.541, 6.37, 7.071], [8.438, 3.956, 7.402], [7.748, 0.059, 10.026], [2.795, 9.296, 5.748], [6.642, 3.46, 10.618], [5.598, 9.187, 6.328], [9.22, 9.727, 12.034], [0.24, 7.899, 5.882], [10.449, 0.208, 11.513], [7.927, 3.018, 21.664], [10.423, 4.443, 15.864], [0.204, 10.213, 14.99], [8.149, 3.388, 14.154], [7.927, 10.02, 21.664], [4.089, 1.265, 22.161], [6.474, 0.703, 18.935], [1.423, 6.514, 23.256], [7.971, 1.267, 23.621], [10.455, 6.516, 21.862], [10.454, 3.016, 21.864], [4.796, 6.63, 19.424], [2.718, 4.764, 23.632], [1.424, 3.014, 23.256], [3.852, 8.325, 19.988], [2.392, 3.116, 14.55], [1.038, 9.504, 19.218], [7.97, 4.766, 23.619], [6.678, 3.013, 23.25], [4.555, 6.49, 17.48], [9.341, 4.765, 22.148], [0.028, 4.922, 17.742], [3.207, 3.085, 19.305], [7.555, 9.73, 19.584], [0.277, 1.264, 23.677], [1.091, 6.776, 17.536], [6.232, 9.834, 16.075], [5.531, 1.263, 23.682], [6.491, 5.443, 18.93], [7.189, 1.904, 16.597], [1.424, 10.013, 23.257], [0.277, 4.765, 23.678], [2.677, 6.518, 21.675], [0.165, 10.014, 16.97], [6.388, 5.684, 16.706], [1.913, 4.183, 18.098], [8.774, 2.917, 15.94], [10.453, 10.014, 21.865], [9.98, 1.547, 14.923], [9.097, 0.882, 19.842], [5.202, 10.014, 21.869], [6.678, 6.513, 23.25], [2.718, 1.268, 23.633], [5.53, 8.263, 23.682], [2.949, 10.147, 19.515], [9.341, 1.265, 22.149], [3.885, 10.271, 17.784], [2.676, 3.019, 21.673], [7.928, 6.518, 21.663], [10.402, 8.252, 18.106], [9.792, 2.702, 17.883], [2.718, 8.266, 23.63], [4.09, 8.264, 22.159], [9.213, 8.263, 19.963], [8.101, 6.484, 19.584], [5.531, 4.764, 23.681], [7.97, 8.266, 23.618], [6.52, 7.959, 19.605], [0.059, 0.946, 18.484], [5.376, 0.998, 17.153], [0.276, 8.263, 23.678], [5.202, 3.014, 21.869], [1.768, 1.545, 19.084], [6.678, 10.013, 23.251], [9.341, 8.264, 22.148], [8.293, 9.197, 17.704], [3.983, 1.289, 20.132], [9.162, 6.59, 17.919], [5.202, 6.513, 21.867], [4.089, 4.764, 22.16], [2.676, 10.02, 21.674], [4.034, 4.84, 20.033], [3.591, 1.152, 13.088], [7.498, 4.554, 11.45], [8.822, 9.208, 15.134], [6.19, 2.257, 13.726], [7.105, 7.389, 15.981], [5.514, 8.879, 13.529], [4.687, 2.79, 18.028], [9.169, 4.776, 19.891], [3.058, 5.086, 15.879], [3.872, 8.536, 16.449], [7.489, 2.981, 19.092], [9.482, 7.486, 13.648], [0.003, 3.483, 13.286], [0.515, 2.967, 9.896], [5.263, 4.762, 15.445], [7.906, 4.414, 17.078]]}, "structure_after_r2SCAN": {"cell_angstrom": [10.5, 10.5, 29.0], "elements": "O O O O O O Si O Si Si Si O O O O O Si Si Si O O O O O O Si Si Si O O O Si O O O O Si O O O O Si O O O O Si Si O O Si Si O O Si O O O O O Si Si Si Si O O O Si O O O Si O O Hf O O Hf O Hf O O O Hf O Hf O O O O Hf O Hf Hf Hf Hf O O O O O O Hf O O O Hf O Hf O O O O Hf O O Hf Hf O O O Hf O O Hf O Hf O O O Hf Hf O O O Hf Hf O O O O Hf O O O O O La O Na O O La Na La Na La Na O O", "tags": "1011100110110100010100100110001000010111100100001000111100111110010101012111221222212211122121112112112221111211222212122112211221112212211122211111111111111111", "positions_angstrom": [[7.864, 2.636, 9.878], [5.072, 6.774, 6.616], [5.379, 6.699, 10.249], [8.143, 6.779, 10.434], [9.674, 5.518, 12.379], [7.881, 7.636, 6.279], [1.552, 8.604, 6.621], [6.732, 8.676, 11.225], [4.657, 5.354, 9.707], [4.148, 9.952, 6.454], [7.676, 9.994, 11.542], [3.377, 8.824, 12.462], [2.979, 3.093, 6.523], [1.243, 8.258, 14.022], [3.766, 5.393, 8.346], [9.77, 1.144, 8.71], [4.413, 2.364, 6.754], [3.321, 1.354, 14.574], [8.202, 1.289, 9.114], [5.816, 4.266, 9.43], [1.189, 4.68, 8.105], [5.832, 3.13, 6.446], [10.143, 1.649, 11.502], [2.469, 7.542, 7.486], [9.342, 5.638, 5.558], [2.074, 5.45, 11.205], [2.992, -0.134, 12.005], [9.357, 4.074, 6.004], [6.7, 7.83, 8.47], [0.802, 9.751, 7.485], [1.291, 6.338, 10.035], [0.252, 5.694, 8.966], [4.373, 0.968, 5.906], [9.897, 6.681, 7.965], [2.63, 5.498, 6.023], [1.393, 4.036, 11.43], [3.447, 0.871, 8.908], [6.992, 0.308, 12.704], [0.542, 9.94, 10.094], [5.694, 2.635, 11.515], [3.603, 5.045, 10.852], [7.42, 2.819, 6.726], [1.883, 1.278, 8.724], [3.603, 7.079, 14.561], [0.444, 3.66, 5.916], [4.423, 2.023, 8.343], [1.805, 4.212, 6.648], [0.62, 0.262, 8.724], [4.802, 1.208, 15.267], [3.784, 10.035, 8.046], [9.432, 7.019, 6.425], [6.34, 7.835, 6.893], [1.376, -0.057, 12.41], [9.663, 4.838, 9.813], [6.754, 7.513, 10.07], [2.137, 6.388, 12.515], [8.34, 2.939, 5.318], [7.462, 1.465, 7.66], [2.312, 0.264, 15.164], [3.442, 0.338, 10.49], [7.949, 8.512, 16.038], [8.774, 5.421, 11.088], [2.621, 7.646, 13.428], [3.541, 6.37, 7.071], [8.438, 3.956, 7.402], [7.763, 0.04, 9.992], [2.795, 9.296, 5.748], [6.645, 3.45, 10.571], [5.598, 9.187, 6.328], [9.264, 9.638, 11.962], [0.24, 7.899, 5.882], [10.514, 0.114, 11.498], [8.403, 2.544, 21.476], [10.788, 4.028, 15.734], [0.486, 9.944, 14.854], [8.421, 3.23, 14.127], [8.403, 9.545, 21.477], [4.565, 0.79, 21.974], [6.921, 0.237, 18.74], [1.899, 6.039, 23.069], [8.447, 0.792, 23.434], [10.931, 6.041, 21.675], [10.93, 2.541, 21.677], [5.245, 6.164, 19.286], [3.194, 4.29, 23.445], [1.9, 2.539, 23.069], [4.314, 7.872, 19.804], [2.832, 2.894, 14.54], [1.482, 9.041, 18.996], [8.446, 4.292, 23.432], [7.154, 2.539, 23.063], [4.988, 6.041, 17.333], [9.817, 4.29, 21.961], [0.409, 4.437, 17.626], [3.639, 2.624, 19.146], [7.989, 9.266, 19.412], [0.753, 0.79, 23.489], [1.534, 6.308, 17.336], [6.555, 9.347, 15.95], [6.007, 0.789, 23.495], [6.921, 5.0, 18.787], [7.525, 1.455, 16.369], [1.9, 9.539, 23.069], [0.753, 4.291, 23.491], [3.153, 6.043, 21.488], [0.462, 9.633, 16.816], [6.788, 5.213, 16.551], [2.328, 3.731, 17.945], [9.109, 2.465, 15.804], [10.929, 9.539, 21.678], [10.254, 1.253, 14.62], [9.53, 0.437, 19.688], [5.678, 9.54, 21.682], [7.154, 6.038, 23.062], [3.194, 0.793, 23.446], [6.006, 7.788, 23.494], [3.385, 9.68, 19.332], [9.817, 0.79, 21.962], [4.286, 9.815, 17.595], [3.152, 2.544, 21.486], [8.404, 6.044, 21.476], [10.836, 7.802, 17.889], [10.194, 2.224, 17.691], [3.194, 7.792, 23.443], [4.566, 7.789, 21.972], [9.677, 7.799, 19.763], [8.554, 6.03, 19.396], [6.007, 4.289, 23.494], [8.446, 7.791, 23.431], [6.969, 7.499, 19.477], [0.498, 0.498, 18.347], [5.756, 0.564, 16.989], [0.752, 7.788, 23.491], [5.678, 2.54, 21.682], [2.205, 1.094, 18.947], [7.154, 9.538, 23.064], [9.817, 7.79, 21.961], [8.668, 8.706, 17.541], [4.44, 0.813, 19.948], [9.603, 6.132, 17.73], [5.678, 6.039, 21.68], [4.565, 4.289, 21.973], [3.152, 9.546, 21.487], [4.49, 4.364, 19.864], [3.725, 0.887, 13.017], [7.481, 4.517, 11.467], [9.113, 8.894, 14.976], [6.31, 2.438, 13.673], [7.499, 6.93, 15.868], [5.591, 9.201, 13.565], [5.16, 2.354, 17.908], [9.652, 4.326, 19.693], [3.333, 4.864, 15.816], [4.584, 8.071, 16.312], [7.863, 2.503, 18.964], [9.682, 7.463, 13.309], [0.193, 3.389, 13.226], [0.414, 2.931, 9.798], [5.62, 4.338, 15.282], [8.287, 3.941, 16.999]]}, "run_times": ["melt and quench of 2 cells with the learned potential PET-MAD, 64 runs (160 atoms): 2,275 to 6,032 s each on 4 vCPUs (AMD EPYC, Intel Xeon).", "r²SCAN relaxation, 125 runs (160 atoms): 146 to 963 s each on 16 vCPUs (AMD EPYC, Intel Xeon).", "HSE06 single point, 4 runs (160 atoms): 442 to 851 s each on 16 vCPUs (AMD EPYC, Intel Xeon)."]}